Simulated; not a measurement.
{"formula": "CsKNa2Li12Si4O16", "space_group": "I4/m", "property": "Bader charges", "method": {"name": "r²SCAN, with Bader's analysis of the density", "program": "our DFT code", "known_error": "In our tests on over 100 crystals, our DFT code's and VASP's mean charges of an element differed by 0.01 e in the median, and by about 0.3 e at most, in perchlorates, where our DFT code's match a calculation with all the electrons."}, "notes": ["A Bader charge is not an oxidation state: in a salt it's usually smaller, and in an alloy it also counts how the atoms share the space.", "Our own script averages the atoms' charges, and gives any maximum of the density on a bond between two like atoms of a non-metal or metalloid to those atoms.", "The remaining notes are on the crystal's structure and ground state.", "The gap in r²SCAN is typically 20 to 30% too narrow, by our tests."], "values": {"mean_charges_e": {"Cs": 0.84, "K": 0.82, "Na": 0.88, "Li": 0.89, "Si": 3.29, "O": -1.71}, "mean_basin_volumes_Å3": {"Cs": 29.4, "K": 16.4, "Na": 8.0, "Li": 3.0, "Si": 2.8, "O": 17.2}}, "structure": {"cell": {"a": 10.995, "c": 6.363}, "sites": [["Cs", "2a", 0, 0, 0], ["K", "2b", 0, 0, 0.5], ["Na", "4d", 0, 0.5, 0.25], ["Li", "8h", 0.0747, 0.289, 0], ["Li", "16i", 0.1135, 0.7572, 0.2585], ["Si", "8h", 0.2142, 0.5789, 0], ["O", "8h", 0.0979, 0.6716, 0], ["O", "8h", 0.1626, 0.4383, 0], ["O", "16i", 0.0956, 0.2058, 0.2846]], "relaxed_in": "r²SCAN", "starting_structure": "a calculated one from the Materials Project"}, "ground_state": {"method": "r²SCAN", "program": "our DFT code", "energy_above_hull_meV_per_atom": 0, "magnetic_order": "none"}, "run_times": {"this_property": ["Our DFT code, r²SCAN single point with Bader charges (36 atoms, 96 k-points): 12 s on 16 vCPUs (AMD EPYC)."]}}